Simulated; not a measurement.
{"formula": "HfHCl3", "space_group": "Ima2", "property": "effective masses", "method": {"name": "r²SCAN+rVV10 without spin–orbit coupling or phonons, as the bare bands' conductivity masses, averaged over each edge's carriers at 300 K", "program": "The DFT code and BoltzTraP2 26.3.1"}, "notes": ["A carrier's mass is the harmonic mean over directions.", "The distance to the next band is the least at one k-point, among the states within 0.1 eV of the edge.", "Values are capped at 50 mₑ. A heavier mass is only rough, and the interpolation's noise can make it far too light.", "Coordinates of k are in the reciprocal axes of the conventional cell.", "The remaining notes are on the crystal's structure and ground state.", "The gap of a halide in r²SCAN+rVV10 is typically 25 to 35% too narrow, by our tests."], "caution": "Some of these results are doubtful; see the notes after them.", "structure": {"cell": {"a": 7.819, "b": 12.402, "c": 6.624}, "sites": [["Hf", "4b", 0.25, 0.2084, 0], ["H", "4b", 0.25, 0.1867, 0.2938], ["Cl", "4b", 0.25, 0.1107, 0.659], ["Cl", "8c", 0.0256, 0.6431, 0.5513]], "relaxed_in": "r²SCAN+rVV10", "starting_structure": "a calculated one from the Alexandria database"}, "values": {"electron_mass_mₑ": 1.9, "electron_masses_by_direction_mₑ": {"along c": 1.0, "along a": 3.2, "along b": 3.9}, "electron_density_of_states_mass_mₑ": 2.1, "effective_density_of_conduction_states_at_300_K_per_cm3": 7.5e+19, "conduction_bottom_at": "zone-boundary point k = (0, 1, 0)", "distance_to_the_next_conduction_band_eV": 0.15, "hole_mass_mₑ": 4.0, "hole_masses_by_direction_mₑ": {"along c": 2.3, "along a": 3.3, "along b": "over 50"}, "hole_density_of_states_mass_mₑ": 9.6, "effective_density_of_valence_states_at_300_K_per_cm3": 7.4e+20, "valence_top_at": "near k = (0.45, 0.05, 0.45)", "distance_to_the_next_valence_band_eV": 0.0}, "ground_state": {"method": "r²SCAN+rVV10", "program": "dft", "energy_above_hull_meV_per_atom": 130, "magnetic_order": "none"}, "notes_on_the_results": {"notes": ["Holes, whose edge lies at a point near k = (0.45, 0.05, 0.45): 2.26 mₑ along c, 3.33 along a and 73 along b, with a harmonic mean of 3.97. Their density-of-states mass, with all bands and valleys, is 9.56 mₑ. At the edge's own wavevector, the next band lies 0.03 eV lower. Among the states within 0.1 eV of the edge, that vertical distance falls to zero."], "on_the_method": {"known_error": "We have no test on bands as narrow as its holes', whose masses depend strongly on the functional, and whose real carriers often hop as small polarons, while in our tests the electrons' masses of 12 semiconductors were 8% off HSE06's."}}, "run_times": {"this_property": ["r²SCAN+rVV10 single point with band energies, 2 runs (10 atoms, 32 k-points): 27 s (bands at 1 k-point) and 49 s (bands at 38 k-points) on 4 vCPUs (Intel Xeon).", "r²SCAN+rVV10 single point with band energies, 4 runs (10 atoms, 32 k-points): from 36 s (bands at 233 k-points) to 69 s (bands at 320 k-points) on 16 vCPUs, summing to 3.6 min.", "BoltzTraP2, band interpolation and Boltzmann transport (10 atoms, 6 bands, 489 irreducible k-points): 5 s on 4 vCPUs (AMD EPYC).", "Together these used 64 vCPU-minutes."]}}